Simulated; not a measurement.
{"step": "CH2CH* → CH2* + CH*", "face": "Ru(0001)", "about": "Part of a network of reactions for the thermal atomic layer deposition of Ru on itself. The slab was cut from the crystal at rev-vdW-DF2's lattice (a = 2.711, c = 4.276 Å), and is 6.4 Å thick, with its lowest 50% of atoms held. In rev-vdW-DF2's tests of this slab with Cl, CO and an adatom, a finer k-mesh than the energies' moved an energy of adsorption by up to 0.01 eV (0.5%), a wider cell (where the site was the same) by 0.01 eV (0.6%), and more held layers by 0.07 eV (3.3%), where the percentages are of those energies' mean size.", "method": "Plane-wave PAW DFT in our DFT code. rev-vdW-DF2 made the structures and vibrations, from starts that learned potentials proposed, and r²SCAN+rVV10, optB88-vdW and RPBE are single points on those structures. optB88-vdW is close kin to rev-vdW-DF2, so their agreement shows little, and RPBE has no dispersion, so it binds large fragments too weakly. A star marks what is adsorbed. Each fragment is alone in its cell on a clean face, where a film that grows is crowded and rough. Energies are electronic, with no zero-point energy unless they say so. The slab is Ru64, with its lowest 32 atoms held, in a cell of 1.02 nm² by 22.5 Å, with a dipole correction. Its k-mesh is 2×2 shifted for structures and 3×3 shifted for energies, which are extrapolated from a Gaussian smearing of 0.2 eV. Each energy had a search for lower electronic states. rev-vdW-DF2's also tested for a magnet, and the other methods have spin only where it found one. Wavenumbers are with the slab held still, so by the reduced mass the stretch of a bond to one of its atoms is too low, by up to about half where that atom is much the lighter. Reactants and products are each at their lowest found, and apart, from runs that aren't among those timed here. Atoms count as bonded within 1.22 times the sum of their covalent radii plus 0.1 Å, and hollows of different stacking aren't told apart.", "search": "The learned potential PET-MAD began 18 scans and 40 guesses with the bonds half made, and refined the lowest, which it also tried at 24 other places. Another learned potential climbed from 32 copies of the lowest tops. DFT tried 4 of the lowest paths, and a lower one may exist. Moves between sites and conformers are taken to be faster than the step. One calculator jumped between all these structures, which is the likely cause of any warning on its trajectory's energy.", "known_errors": ["Against 15 barriers of small molecules on Ru, Rh, Ir and NiAl, derived from measurements (three are those of functionals that match molecular beams, one of them RPBE), the mean absolute error was 0.41 eV (46% of the mean size) in rev-vdW-DF2, 0.50 (55%) in r²SCAN+rVV10, 0.35 (39%) in optB88-vdW and 0.16 (18%) in RPBE. On average rev-vdW-DF2 put the 7 from the gas 0.56 eV (77%) too low, the 5 splittings on the surface 0.29 eV (31%) too low and the 3 recombinations 0.28 eV (22%) too high. In rev-vdW-DF2, 29 differences between them of over 0.2 eV (0.87 on average) were 58% off, and 86% had the right sign. So rev-vdW-DF2 missed our pass mark (0.2 eV and 25%, with differences under 50% off and 85% right in sign). RPBE met it. Trends between faces are barely tested. No measured case had a halogen, a precursor or a large ligand, or was on Mo or a silicide.", "A random 162 steps were searched again on PET-MAD alone, about three times as hard and from another seed. In rev-vdW-DF2 its top was over 0.1 eV lower (about 14% of a typical barrier) in 24, and that much higher in 11. Only 10 of the lower ones were converged saddles that lead to the products, and those were at most 0.5 eV lower.", "As a test of the program alone, VASP made r²SCAN+rVV10 single points on the same structures for 1099 steps of smaller fragments without spin. Its barriers differed from our DFT code's by a mean 0.004 eV (0.6% of their mean size), and by at most 0.03."], "outcome": "The top is a saddle that was converged on DFT's forces, with a negative curvature along its mode. DFT relaxations from its two sides gave the structures before and after it. Those could stop at 0.05 eV/Å, so either may be a shelf and no true minimum.", "top_above_the_reactants_eV": {"rev-vdW-DF2": 0.96, "r²SCAN+rVV10": 1.04, "optB88-vdW": 0.98, "RPBE": 1.02, "range": "0.08 eV, 8% of their mean size (0.08 eV without RPBE)"}, "reaction_energy_eV": {"rev-vdW-DF2": -0.38, "r²SCAN+rVV10": -0.46, "optB88-vdW": -0.33, "RPBE": -0.27, "range": "0.19 eV, 53% of their mean size (0.13 eV without RPBE)", "signs": "agree"}, "rates": {"about": "By transition-state theory, at kT/h over the highest in free energy of the top and the two sides, with no tunnelling, diffusion or count of equivalent paths. Where two fragments meet, a constant is per site, and is to be multiplied by both coverages. The adsorbate's atoms vibrate harmonically on a rigid slab, with imaginary modes and those under 50 cm⁻¹ raised to that, which understates the entropy of what is loosely bound.", "°C": [200, 300, 400], "forward": {"rev-vdW-DF2_zero_point_change_to_the_top_eV": -0.09, "rev-vdW-DF2_prefactor_over_the_top_at_300_°C_per_s": "1.4e+13", "log10_rate_constant_per_s": {"rev-vdW-DF2": [3.7, 5.4, 6.7], "r²SCAN+rVV10": [2.9, 4.8, 6.1], "optB88-vdW": [3.5, 5.3, 6.5], "RPBE": [3.1, 5.0, 6.3], "range": [0.8, 0.6, 0.6], "range_without_RPBE": [0.8, 0.6, 0.6]}}, "backward": {"rev-vdW-DF2_zero_point_change_to_the_top_eV": 0.03, "rev-vdW-DF2_prefactor_over_the_top_at_300_°C_per_s": "1.7e+13", "log10_rate_constant_per_s": {"rev-vdW-DF2": [-1.4, 1.2, 3.0], "r²SCAN+rVV10": [-3.2, -0.3, 1.8], "optB88-vdW": [-1.1, 1.4, 3.2], "RPBE": [-0.9, 1.6, 3.4], "range": [2.3, 1.9, 1.6], "range_without_RPBE": [2.1, 1.7, 1.4]}}}, "in_rev-vdW-DF2": {"apart": {"CH2CH*": "C to 3 Ru; H to 1 Ru; C to 1 Ru", "CH2*": "C to 3 Ru; H to 1 Ru", "CH*": "C to 3 Ru"}, "along_the_path": {"before": {"eV_against_the_top_on_the_structures_mesh": -0.96, "parting_C1–C3_Å": 1.43, "bonded": "C to 3 Ru; H to 1 Ru; C to 1 Ru"}, "top": {"eV_against_the_top_on_the_structures_mesh": 0.0, "parting_C1–C3_Å": 1.93, "bonded": "C to 3 Ru; C to 2 Ru"}, "after": {"eV_against_the_top_on_the_structures_mesh": -1.21, "parting_C1–C3_Å": 2.83, "bonded": "C to 3 Ru (×2); H to 1 Ru"}}, "at_the_top": {"bonds_to_the_slab_Å": {"C1–Ru(s)": [2.04, 2.05, 2.12], "C3–Ru(s)": [2.15, 2.16]}, "own_bonds_Å": {"C1–H2": 1.1, "C3–H4": 1.1, "C3–H5": 1.1}, "bader_charge_e": -0.66, "bader_charges_e": {"C1": -0.51, "H2": 0.08, "C3": -0.36, "H4": 0.05, "H5": 0.08}, "work_function_eV": {"clean": 5.3, "with_it": 4.89}, "d_band_centre_of_the_bonded_atoms_when_clean_eV": -1.46, "largest_move_of_a_slab_atom_Å": 0.11, "wavenumbers_cm-1": "478i 127 253 373 412 484 525 648 706 797 886 1289 2906 2961 2978", "structure_Å": "C1 0.00 0.00 1.36; H2 0.31 -0.26 2.38; C3 -1.26 1.41 1.75; H4 -0.87 2.21 2.41; H5 -1.85 0.71 2.36; Ru(s) 1.48 -0.81 0.07; Ru(s) 0.08 1.58 0.06; Ru(s) -1.33 -0.86 0.05; Ru(s) -2.60 1.58 0.08"}}, "run_times": ["a search for a fragment's poses with the learned potential PET-MAD (69 atoms): 98 s on 16 vCPUs (AMD EPYC).", "a search for a step's saddles with the learned potential PET-MAD (69 atoms): 258 s on 16 vCPUs (AMD EPYC).", "rev-vdW-DF2 search for a saddle and its ends in our DFT code, with the learned potential PET-MAD choosing the steps, 2 runs (69 atoms): 213 to 518 s each on 16 vCPUs (AMD EPYC).", "rev-vdW-DF2 relaxation of a slab in our DFT code (64 atoms): 29 s on 16 vCPUs (AMD EPYC).", "rev-vdW-DF2 single point on a slab in our DFT code, with a search for lower electronic states, 3 runs (64 to 69 atoms): 16 to 310 s each on 16 vCPUs (AMD EPYC).", "r²SCAN+rVV10 single point on a slab in our DFT code, with a search for lower electronic states, 2 runs (64 to 69 atoms): 119 to 130 s each on 16 vCPUs (AMD EPYC).", "optB88-vdW single point on a slab in our DFT code, with a search for lower electronic states, 2 runs (64 to 69 atoms): 32 to 48 s each on 16 vCPUs (AMD EPYC).", "RPBE single point on a slab in our DFT code, with a search for lower electronic states, 2 runs (64 to 69 atoms): 24 to 33 s each on 16 vCPUs (AMD EPYC).", "searches for saddles and their ends with a learned potential, and not DFT (69 atoms): 16 s on one shared H100.", "rev-vdW-DF2 force constants of an adsorbate by finite differences in our DFT code (69 atoms): 338 s on 16 vCPUs (AMD EPYC)."]}